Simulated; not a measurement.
{"formula": "KCeP4O12", "space_group": "P2_1", "property": "band gap and magnetic moments under pressure", "method": {"name": "r²SCAN+U (U = 1 eV on Ce), from cells of slightly less and more volume with the shape and atoms relaxed, at 0 K", "program": "dft", "known_error": "In our tests of r²SCAN on nine mostly stiff crystals without moments, the gap's dE/d ln V was on average 1.0 eV from the measured one and its dE/dP 7 meV per GPa, though a soft crystal's error per GPa can be many times that, and those tests say nothing of a magnet's slopes."}, "notes": ["The remaining notes are on the crystal's structure and ground state.", "In our tests on UO₂, CeO₂ and CeF₃, the gap in r²SCAN+U was about 1 to 3 eV too narrow (against the measured gaps in Chen and Kaltsoyannis, J. Phys. Chem. C 126, 11426, 2022; Lukens et al., Chemical Science, 2023; and Itoh et al., Journal of Luminescence, 2009).", "r²SCAN+U can choose the wrong magnetic order, or give one to a crystal that really has none."], "caution": "Some of these results are doubtful; see the notes after them.", "values": {"gap_slope_with_pressure_meV_per_GPa": 0.3, "gap_slope_with_log_volume_eV": -0.02, "least_direct_gap_slope_with_log_volume_eV": -0.01, "log_moment_slope_with_log_volume": -0.01, "hydrostatic_bulk_modulus_GPa": 44.6}, "structure": {"cell": {"a": 7.316, "b": 8.547, "c": 8.06, "beta": 91.94}, "sites": [["K", "2a", 0.2304, 0.0027, 0.2797], ["Ce", "2a", 0.2658, 0.6853, 0.7592], ["P", "2a", 0.0665, 0.0628, 0.8984], ["P", "2a", 0.1216, 0.4316, 0.3978], ["P", "2a", 0.3981, 0.2618, 0.8934], ["P", "2a", 0.4993, 0.0374, 0.6193], ["O", "2a", 0.0384, 0.2786, 0.3503], ["O", "2a", 0.0437, 0.5662, 0.2758], ["O", "2a", 0.0625, 0.5959, 0.9666], ["O", "2a", 0.1086, 0.4888, 0.5711], ["O", "2a", 0.1843, 0.9225, 0.925], ["O", "2a", 0.1877, 0.2155, 0.8676], ["O", "2a", 0.3309, 0.9394, 0.6115], ["O", "2a", 0.3306, 0.424, 0.3467], ["O", "2a", 0.4189, 0.4203, 0.8208], ["O", "2a", 0.4584, 0.2324, 0.0694], ["O", "2a", 0.4691, 0.6397, 0.5269], ["O", "2a", 0.4901, 0.638, 0.2139]], "relaxed_in": "r²SCAN+U (U = 1 eV on Ce)", "starting_structure": "a calculated one from the Materials Project"}, "ground_state": {"method": "r²SCAN+U", "program": "dft", "energy_above_hull_meV_per_atom": 0, "band_gap_eV": 2.09, "magnetic_order": "ferromagnetic", "kind_of_order_is_decided_in_this_method": false}, "notes_on_the_results": {"notes": ["With 2% less and more volume (steps of 0.02 in ln V), and the shape and atoms relaxed, in the same magnetic order, the pressure changes by +0.93 and −0.85 GPa, which is a bulk modulus of 44.6 GPa. Each 1% of volume changes a by 0.39%, b by 0.40% and c by 0.21%, and the angles too.", "The r²SCAN+U gap changes by 0 meV when squeezed and by 0 meV when stretched, so dE/d ln V is −0.02 eV and dE/dP is 0.3 meV per GPa.", "The gap stays direct, so the least direct gap has nearly the same slope.", "The integral of the spin density's size, which is 0.06 μB per atom, changes by +0.01% when squeezed and by −0.01% when stretched, so d ln m/d ln V is −0.01. The net moment doesn't change.", "A slope of under 1 eV in the volume is within the method's error, so even its sign is unsure.", "The remaining notes are on the crystal's structure and ground state.", "The magnetic order is undecided, since the lowest states are too close to rank with confidence."]}, "run_times": {"this_property": ["r²SCAN+U relaxation in a fixed cell, 7 runs (36 atoms, 90 k-points, spin-polarised): from 6.7 min (4 steps) to 38 min (15 steps) on 16 vCPUs, summing to 2.2 h.", "r²SCAN+U single point with band energies, 3 runs (36 atoms, 90 k-points, spin-polarised): from 2.6 min (bands at 38 k-points) to 4.8 min (bands at 46 k-points) on 16 vCPUs (AMD EPYC), summing to 12 min.", "Together these used 38 vCPU-hours."]}}